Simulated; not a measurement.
{"formula": "CuRuF7", "space_group": "Imma", "property": "altermagnetism and spin splitting", "method": {"name": "r²SCAN+U (U = 3 eV on Cu)", "program": "dft", "known_error": "Its classing of a given order agreed with a second analysis for all 137 antiferromagnets in our tests, and r²SCAN overstated the largest splitting by 40% in the one metal that we set against photoemission (Yang et al., arXiv:2405.12575)."}, "notes": ["These values belong to the calculated collinear order, which may well not be the real one, and another order would have others.", "A mean splitting is over a k-mesh with points where symmetry allows no splitting, which in our tests made it typically 5% too low, and can hide most of a small one.", "The remaining notes are on the crystal's structure and ground state.", "r²SCAN+U can choose the wrong magnetic order, or give one to a crystal that really has none.", "Where Cu is beyond divalent, the gap and the moments can be false: r²SCAN with a U gave both to LaCuO₃, whose films are paramagnetic metals (Wang et al., arXiv:2504.07369, 2025)."], "caution": "The crystal's structure or ground state is in some doubt; see the notes after the results.", "structure": {"cell": {"a": 7.017, "b": 11.139, "c": 6.843}, "sites": [["Cu", "4c", 0.25, 0.25, 0.25], ["Ru", "4a", 0, 0, 0], ["F", "4e", 0, 0.25, 0.3364], ["F", "8h", 0, 0.0301, 0.7356], ["F", "16j", 0.1885, 0.1186, 0.0372]], "relaxed_in": "r²SCAN+U (U = 3 eV on Cu)", "starting_structure": "a guess, made by putting other elements into another crystal's structure, and relaxing or resizing it with learned potentials"}, "values": {"is_altermagnet": true, "largest_spin_moment_within_a_sphere_μB": 1.57, "wave_type": "d", "mean_splitting_in_the_top_1_eV_of_filled_states_eV": 0.053, "mean_splitting_in_the_bottom_1_eV_of_empty_states_eV": 0.016, "largest_splitting_in_those_filled_states_eV": 0.429, "is_clearly_below_other_sorts_of_order": false, "best_other_order_less_best_altermagnet_meV_per_magnetic_atom": 0.4}, "ground_state": {"method": "r²SCAN+U", "program": "dft", "energy_above_hull_meV_per_atom": 0, "magnetic_order": "antiferromagnetic"}, "notes_on_the_results": {"notes": ["In the calculated order, spins are opposed in all of the Cu–Cu pairs at 3.51 Å and in half of the Cu–Ru pairs at 3.71 Å. The real crystal's pattern can be another.", "It is an altermagnet, of d-wave type. No translation or inversion takes one spin's atoms to the other's, but a twofold rotation does. So the two spins' bands are split, with a sign that changes across two surfaces through Γ. Of the orders that were searched, the best that isn't an altermagnet lies within 0.5 meV per Cu or Ru atom of it, which is too close to rank. That compares the best order of each sort on the structure and k-points of the search's rougher runs, and so leaves out what each gains by relaxing. An order that alternates from cell to cell is no altermagnet. For each of the 5 distinct ways to double the cell, the one that is most like this order was also run, with no atom moved from this order's own relaxed structure. The lowest of those, which alternates across the (011) planes, lies 0.6 meV per Cu or Ru atom higher. The energy that is given for the best other order counts the lowest of the doubled cells too.", "The splittings leave out spin–orbit coupling, and are between each band and the same band of the other spin at its k-point. The largest splitting found in the top 1 eV of the filled states is 0.43 eV, between −0.93 and −0.50 eV from the valence top, at the zone-boundary point k = (0.5, 0, 0.5). Bands are paired in order of energy, which understates a splitting where they cross. Here k is in the reciprocal axes of the conventional cell.", "The remaining notes are on the crystal's structure and ground state.", "The crystal has moments on Ru, which has no U, and in our tests on such compounds the gap in r²SCAN+U was typically a third of HSE06's.", "The ground state leaves out spin–orbit coupling, which is strong on Ru, and can change or remove the moments, and with them the order and any gap."]}, "run_times": {"this_property": ["r²SCAN+U single point, 6 runs (spin-polarised): from 31 s (18 atoms, 128 k-points) to 74 s (36 atoms, 64 k-points) on 16 vCPUs (AMD EPYC), summing to 5.6 min."]}}